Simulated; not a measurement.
{"formula": "BaNpTcO6", "space_group": "P312", "property": "electric field gradients and quadrupole couplings", "method": {"name": "r²SCAN+U (U = 1 eV on Np)", "program": "dft", "known_error": "In our tests on 74 crystals, none a known magnet or with a U, 83 quadrupole couplings lay typically 10% from the measured ones, but small ones can be far off, and in four salts with nearly degenerate d orbitals Fe's Mössbauer splittings were mostly 1.6 to 3 times too large."}, "notes": ["The gradients are for atoms at rest. Vzz is the tensor's principal value of largest size. A coupling is the size of eQVzz/h, for the isotope's tabulated quadrupole moment Q (Stone, IAEA, INDC(NDS)-0833, 2021).", "Spin–orbit coupling is left out, which can move the gradients at and beside Np. In our tests it moved some heavy elements' by next to nothing, and Bi's in Bi₂Se₃ by over half.", "The gradients are those of the magnetic state, whose order, uneven filling of the orbitals or slight distortion can give a site a gradient or an asymmetry that the structure's symmetry forbids. Where it makes a site's atoms differ, the largest is given. An NQR line leaves out the hyperfine field of that order, which would split it.", "The remaining notes are on the crystal's structure and ground state.", "The ground state's moments on neptunium are the spins alone, without the orbital moments that spin–orbit coupling brings. The real moments on neptunium, and their order, may be quite different, or they may vanish.", "With spin–orbit coupling a gap in r²SCAN+U is usually too narrow, so it needn't be nearer the real one than the gap without.", "r²SCAN+U can choose the wrong magnetic order, or give one to a crystal that really has none."], "caution": "Some of these results are doubtful; see the notes after them.", "values": {"sites": {"Ba": {"Vzz_1e21_V_per_m2": -11.9, "asymmetry": 0.0, "isotope": "137Ba", "quadrupole_coupling_size_MHz": 68.0, "highest_NQR_line_MHz": 34.0}, "Np": {"Vzz_1e21_V_per_m2": null}, "Tc": {"Vzz_1e21_V_per_m2": 0.4, "asymmetry": 0.0, "isotope": "99Tc", "quadrupole_coupling_size_MHz": 1.26, "highest_NQR_line_MHz": 0.21}, "O": {"Vzz_1e21_V_per_m2": 3.9, "asymmetry": 0.94, "Vzz_axis": "at 21° to its shortest bond (to Tc)", "isotope": "17O", "quadrupole_coupling_size_MHz": 2.41, "highest_NQR_line_MHz": 0.644}}}, "structure": {"cell": {"a": 5.443, "c": 5.774}, "sites": [["Ba", "1a", 0, 0, 0], ["Np", "1d", "1/3", "2/3", 0.5], ["Tc", "1f", "2/3", "1/3", 0.5], ["O", "6l", 0.3759, 0.0101, 0.3087]], "relaxed_in": "r²SCAN+U (U = 1 eV on Np)", "starting_structure": "a calculated one from the Alexandria database"}, "ground_state": {"method": "r²SCAN+U", "program": "dft", "energy_above_hull_meV_per_atom": 104, "magnetic_order": "antiferromagnetic", "kind_of_order_is_decided_in_this_method": false}, "notes_on_the_results": {"notes": ["In 10²¹ V/m², Vzz comes out as +30.7 (asymmetry 0.00) at Np. That isn't given as a value, since the f shell may be partly filled, and this calculation can't be relied on for which of its orbitals are filled.", "By Löwdin's projections, O's p orbital along the axis of Vzz holds 1.54 electrons, and the two across it 1.63 each on average. These counts move charge from anions to cations, so they compare only between sites with like neighbours, and to about 0.03 electron. In our tests an imbalance of under 0.2 electron followed the gradient poorly.", "Where the asymmetry is near 1, Vzz's sign and axis say little.", "The remaining notes are on the crystal's structure and ground state.", "The magnetic order is undecided, since the lowest states are too close to rank with confidence.", "The gap depends on the order: in r²SCAN+U and on the same k-points, another state, with a net moment of 4.0 μB per formula unit, has a gap that is 0.07 eV narrower.", "The electrons with a U may settle in several states, and this is the lowest that a search found in this cell.", "The crystal has moments on Tc, which has no U, and in our tests on such compounds the gap in r²SCAN+U was typically a third of HSE06's."]}, "run_times": {"this_property": ["r²SCAN+U single point with electric field gradients (18 atoms, 196 k-points, spin-polarised): 28 s on 16 vCPUs (Intel Xeon).", "r²SCAN+U single point (18 atoms, 196 k-points, spin-polarised): 37 s on 16 vCPUs (Intel Xeon).", "Together these used 17 vCPU-minutes."]}}